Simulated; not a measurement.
{"formula": "CuAl", "space_group": "Cm", "property": "relaxed structure and formation energy", "method": {"name": "r²SCAN", "program": "dft", "known_error": "On alloys and other crystals with few anions or none in our tests, it missed measured formation enthalpies by 0.05 eV per atom and volumes by 1.5% on average. Its competing phases and elements may have used any of our builds. Put on one zero, their energies agreed within 0.13 meV per atom in nine of ten, but about one magnetic run in fifty ended in another state."}, "notes": ["A learned potential took the relaxation's first steps, and DFT finished it. No distortion of lower symmetry was looked for, except any that an order of spins or orbitals brings, so the crystal may be unstable against one.", "The hull is built from a list of measured and predicted phases of these elements, in the same method. Most of those were relaxed by a learned potential and then loosely by DFT, which in a few left the potential's cell as it was.", "In our tests the cohesive energies of 22 transition metals missed by 0.4 eV per atom on average, and a compound carries its elements' errors in proportion.", "The states at the Fermi level are averaged over about 0.1 eV.", "A label such as Cu1 counts that element's sites, in the structure's order.", "The formation energy is relative to fcc Cu and fcc Al."], "structure": {"cell": {"a": 9.755, "b": 2.768, "c": 6.036, "beta": 104.06}, "sites": [["Cu", "2a", 0, 0, 0], ["Cu", "2a", 0.0487, 0, 0.6019], ["Cu", "2a", 0.3367, 0, 0.6637], ["Al", "2a", 0.3928, 0, 0.2714], ["Al", "2a", 0.6704, 0, 0.3497], ["Al", "2a", 0.7108, 0, 0.9108]], "relaxed_in": "r²SCAN", "before_relaxation": {"source": "a calculated one from the Alexandria database", "space_group": "Cm", "cell": {"a": 9.798, "b": 2.84, "c": 6.051, "beta": 103.56}, "sites": [["Cu", "2a", 0, 0, 0], ["Cu", "2a", 0.0502, 0, 0.6011], ["Cu", "2a", 0.3368, 0, 0.6624], ["Al", "2a", 0.3937, 0, 0.2704], ["Al", "2a", 0.6717, 0, 0.3481], ["Al", "2a", 0.711, 0, 0.9111]]}}, "values": {"formation_energy_eV_per_atom": -0.135, "energy_above_hull_meV_per_atom": 102, "cohesive_energy_eV_per_atom": 3.88, "band_gap_eV": 0.0, "states_at_fermi_level_per_eV_per_atom": 0.23, "unenhanced_sommerfeld_coefficient_mJ_per_K2_per_mol_of_atoms": 0.53, "density_g_per_cm3": 5.7, "volume_Å3_per_atom": 13.18, "magnetic_order": "none", "dimensions_of_bonding": 3, "is_polar": true, "nearest_neighbours_Å": {"Cu–Al": 2.54}, "neighbours": {"Cu1": "7 Al at 2.55 to 2.74 Å and 5 Cu (1 at 2.56, 2 at 2.65 and 2 at 2.77 Å) [anticuboctahedron]", "Cu2": "6 Al (2 at 2.54, 2 at 2.55 and 2 at 2.59 Å) and 6 Cu at 2.56 to 2.77 Å [anticuboctahedron]", "Cu3": "5 Al (3 at 2.56 and 2 at 2.58 Å) and 7 Cu at 2.59 to 2.77 Å [anticuboctahedron]", "Al1": "5 Cu (2 at 2.55, 1 at 2.56 and 2 at 2.59 Å) and 7 Al at 2.63 to 2.82 Å [anticuboctahedron]", "Al2": "6 Cu (2 at 2.55, 2 at 2.58 and 2 at 2.73 Å) and 6 Al (1 at 2.63, 2 at 2.71 and 3 at 2.77 Å) [anticuboctahedron]", "Al3": "7 Cu at 2.54 to 2.74 Å and 5 Al (3 at 2.77 and 2 at 2.82 Å) [anticuboctahedron]"}, "lowest_mixture_of_other_formulas": [{"formula": "Cu11Al9", "space_group": "C2/m", "share_of_atoms": 0.769, "formation_energy_eV_per_atom": -0.23, "structure_is_by_analogy": true}, {"formula": "CuAl2", "space_group": "Fm-3m", "share_of_atoms": 0.231, "formation_energy_eV_per_atom": -0.211, "structure_is_from": "the Materials Project"}], "energy_above_that_mixture_meV_per_atom": 90}, "measured": ["Measured on CuAl (C2/m): band gap 0 eV (metallic, no gap).", "Measured on CuAl (body-centered orthorhombic): band gap 0 eV (metallic, no gap).", "Measured on CuAl (body-centered orthorhombic): density 5.13 g/cm³.", "Measured on CuAl (C2/m): formation enthalpy -9.8 kcal/mol (298 K).", "Measured on AlCu (η2, C2/m): formation enthalpy -39.9 kJ/mol, or -0.207 eV/atom.", "Measured on CuAl (C2/m): formation enthalpy -9.5 kcal/mol (298 K).", "Measured on AlCu (C2/m): volume 14.03 Å³/atom (diffraction)."], "notes_on_the_results": {"notes": ["The crystal lies 102 meV per atom above another structure of this formula, a measured one (COD 9017528) in space group C2/m. That structure has a formation energy of −0.238 eV per atom and 13.7 Å³ per atom, and is listed with 10 atoms in its primitive cell. On its own mesh of k-points, that structure's gap is zero in r²SCAN.", "No lower state came from starting with parallel spins.", "Its electrons could fill whole bands, but these overlap the next by at least 1.76 eV."]}, "run_times": {"relaxation_and_ground_state": ["The learned potential PET-MAD, first guess at the structure, which DFT may not use (6 atoms): 11 s on 4 vCPUs (Intel Xeon).", "r²SCAN single point, 5 runs (6 atoms): from 8 s (120 k-points, spin-polarised) to 23 s (1,152 k-points) on 4 vCPUs (AMD EPYC), summing to 76 s.", "r²SCAN relaxation, 2 runs (6 atoms): 8 s (540 k-points, 5 steps) and 12 s (1,152 k-points, 6 steps) on 16 vCPUs (AMD EPYC).", "r²SCAN single point with band energies (6 atoms, 588 k-points, bands at 802 k-points): 12 s on 16 vCPUs (AMD EPYC).", "Together these used 14 vCPU-minutes."]}}